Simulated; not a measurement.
{"material": "amorphous GeO₂", "defect": "Ga in place of Ge", "method": "These results are calculated by density functional theory, in the hybrid HSE06 unless a key names another functional. The film is modelled by 6 periodic cells, with no surface, which were chosen from 11 for a low energy and a wide gap. First the learned potential PET-MAD-S 1.6 quenched them from the melt at about 60 K/ps, with springs to keep hot anions from pairing. r²SCAN then aged each by keeping whichever of over 100 local disturbances lowered it, and r²SCAN+rVV10 relaxed it to zero stress. Plain r²SCAN then relaxed its atoms once more. Each site is a random Ge atom of a cell. The film only relaxes about the defect, and isn't melted or annealed with it, so an impurity that was there during growth may be bonded otherwise. Our plane-wave PAW DFT code relaxed each charge at fixed volume and spin, first in r²SCAN (500 eV) from distorted starts and from the neighbouring charges' structures, and then in HSE06 (450 eV) from the best of those, at the k-point (¼, ¼, ¼), with Γ too for the band edges. Spin–orbit coupling and zero-point motion are left out. Charged cells have Kumagai and Oba's correction, and vertical levels that of Gake et al., both in our own code, with the film's dielectric constants from perturbation theory in r²SCAN, at Γ in one to three of its cells.", "known_error": "In our tests, mostly on vacancies, H and main-group guests in oxides and nitrides, a site's thermodynamic level in HSE06 moved by 0.05 eV in VASP at the same structures (root mean square), by 0.2 in a cell four times as large, and by 0.2 with 60% more starts, which moved a mean of six sites by 0.1. Most hardly moved, and a few by 1 eV or more. Those starts moved HSE06's vertical levels by 0.4 eV, and formation energies in both HSE06 and r²SCAN by 0.2, apart from two sites in Si₃N₄. Where we compared them, HSE06's gaps of such cells lay from about 1.5 eV under measured ones (SiO₂ and AlN) to about 1 over (Nb₂O₅), so whether a level near an edge is in a real film's gap isn't settled.", "check_against_measurements": "In HSE06, eleven vertical levels in amorphous oxides were 0.9 eV from measured absorption, photoemission and detrapping energies (root mean square), which misses our bar of 0.6, though an absorption also has the attraction that these leave out. The error in a change was 1.2 eV, against 2.1 for predicting none. HSE06's thermodynamic levels in two silicate glasses failed against redox potentials in melts: under 80% of pairs were in order, and changes were worse than predicting none. A melt compensates each charge and these cells don't, and the errors follow the defect's charge, by about 1 eV for each unit.", "definitions": "A level is the Fermi level at which two relaxed charges are equal in energy, whatever barrier lies between them. A vertical level keeps the atoms of its first charge, and has no attraction between electron and hole. Each method's edges are its own highest filled and lowest empty levels of the same cell with nothing added. They can be tail states, and they and the film's own traps can lie on the miscoordinated atoms that a fast quench leaves. U is the level at which a charge gains an electron less that at which it loses one. It is given only at sites where every carrier is on or beside the defect, and the spin on the Ga changes in both steps with no bond between anions made or broken, so its mean needn't be the difference of the mean levels. A carrier counts as spread if under about half of it lies in a sphere of 15 atoms' volume. So small a cell can't hold a shallow, hydrogen-like state. A state with no unpaired electron is spin-restricted. Each method has its own state of each charge, which is the lowest that it found, except that one with a spread carrier has to be 0.7 eV lower to count, and one with a carrier trapped elsewhere 0.5 eV. Charges that weren't tried can be lower, as the film itself can trap further carriers. A bond is any contact within 0.45 Å of the covalent radii's sum that no third atom bridges at over 80°. Formation energies have the Fermi level at the method's own valence edge, and exchange atoms with α-Ga and Ge. They leave out what the glass itself gained, where undoing the defect shows a gain. If the Ga held all the change, its formal valence would be the charge plus 4.", "charges_tried": ["0", "−1", "−2"], "charges_left_out_as_too_large_for_the_cell": ["−3"], "sites": 6, "levels": [{"charges": "0/−1", "above_valence_edge_in_hse06_ev": {"mean": 1.65, "standard_deviation": 0.22, "sites": 6}, "below_conduction_edge_in_hse06_ev": {"mean": 3.58, "standard_deviation": 0.26, "sites": 6}, "above_valence_edge_by_site_in_hse06_ev": [1.7, 1.49, 1.9, 1.46, 1.41, 1.91], "above_valence_edge_in_r2scan_ev": {"mean": 0.89, "standard_deviation": 0.2, "sites": 6}, "notes_on_hse06": ["At all 6 sites the spin changes on the atoms beside the Ga, and hardly on the Ga itself."]}, {"charges": "−1/−2", "above_valence_edge_in_hse06_ev": {"mean": 6.12, "standard_deviation": 0.07, "sites": 3}, "below_conduction_edge_in_hse06_ev": {"mean": -0.97, "standard_deviation": 0.08, "sites": 3}, "above_valence_edge_by_site_in_hse06_ev": [null, null, 6.15, 6.18, null, 6.04], "above_valence_edge_in_r2scan_ev": {"mean": 5.01, "standard_deviation": 0.05, "sites": 2}, "notes_on_hse06": ["At 3 of the 6 sites there is no value, as a carrier is spread over the cell at charge −2.", "At 3 of the 6 sites it lies above the conduction edge, so charge −2 is at best metastable.", "At 3 of the 6 sites a carrier lies mainly on the film's atoms beyond the defect's first neighbours at charge −2, in a trap that the film has anyway or that the defect made."]}], "vertical_levels": [{"from_charge": "0", "to_charge": "−1", "above_valence_edge_in_hse06_ev": {"mean": 3.5, "standard_deviation": 0.34, "sites": 6}, "below_conduction_edge_in_hse06_ev": {"mean": 1.73, "standard_deviation": 0.4, "sites": 6}, "above_valence_edge_by_site_in_hse06_ev": [3.29, 3.29, 3.96, 3.35, 3.2, 3.89]}, {"from_charge": "−1", "to_charge": "0", "above_valence_edge_in_hse06_ev": {"mean": 0.44, "standard_deviation": 0.17, "sites": 6}, "below_conduction_edge_in_hse06_ev": {"mean": 4.78, "standard_deviation": 0.19, "sites": 6}, "above_valence_edge_by_site_in_hse06_ev": [0.54, 0.35, 0.57, 0.23, 0.3, 0.65]}], "states_in_hse06": [{"charge": "0", "sites_by_where_its_carriers_lie": {"on or beside the defect": 6}, "sites_where_it_is_the_lowest_of_the_charges_tried_somewhere_in_the_gap": 6, "sites_by_unpaired_electrons": {"1": 6}, "sites_by_element_with_most_spin": {"O": 6}, "spin_on_the_added_Ga_where_the_state_has_unpaired_electrons": {"mean": -0.01, "standard_deviation": 0.0, "sites": 6}, "bonds_of_the_added_Ga": {"O": {"mean_number": 4.0, "mean_length_angstrom": 1.84}}, "formation_energy_in_r2scan_ev": {"mean": 1.9, "standard_deviation": 0.15, "sites": 6}}, {"charge": "−1", "sites_where_it_is_the_lowest_of_the_charges_tried_somewhere_in_the_gap": 6, "sites_by_unpaired_electrons": {"0": 6}, "bonds_of_the_added_Ga": {"O": {"mean_number": 4.0, "mean_length_angstrom": 1.83}}, "formation_energy_in_r2scan_ev": {"mean": 2.78, "standard_deviation": 0.12, "sites": 6}}, {"charge": "−2", "sites_by_where_its_carriers_lie": {"some spread over the cell": 3, "some trapped elsewhere in the film": 3}, "sites_where_it_is_the_lowest_of_the_charges_tried_somewhere_in_the_gap": 0, "sites_by_unpaired_electrons": {"1": 3}, "sites_by_element_with_most_spin": {"Ge": 3}, "spin_on_the_added_Ga_where_the_state_has_unpaired_electrons": {"mean": 0.0, "standard_deviation": 0.0, "sites": 3}, "bonds_of_the_added_Ga": {"O": {"mean_number": 4.0, "mean_length_angstrom": 1.83}}, "formation_energy_in_r2scan_ev": {"mean": 7.88, "standard_deviation": 0.13, "sites": 2}}], "film": {"cells": 6, "atoms_in_a_cell": {"Ge": 36, "O": 72}, "atoms_of_all_its_cells_by_number_of_bonds_in_r2scan": {"Ge": {"4": 215, "5": 1}, "O": {"2": 431, "3": 1}}, "density_in_r2scan_rvv10_g_per_cm3": 3.62, "static_dielectric_constant_in_r2scan": 5.36, "electronic_dielectric_constant_in_r2scan": 2.6, "gap_in_hse06_ev": 5.22, "gap_in_r2scan_ev": 3.94, "cells_found_to_trap_one_hole_stably_with_nothing_added_in_hse06": "6 of 6", "level_of_that_hole_above_valence_edge_in_hse06_ev": {"mean": 0.5, "standard_deviation": 0.11, "sites": 6}, "cells_found_to_trap_one_electron_stably_with_nothing_added_in_hse06": "1 of 6"}, "run_times": ["a batch of r²SCAN relaxations in our DFT code, 73 runs (108 atoms): 17 to 1,268 s each on 16 vCPUs (AMD EPYC).", "a batch of r²SCAN single points in our DFT code, 6 runs (108 atoms): 11 to 20 s each on 16 vCPUs (AMD EPYC).", "a batch of HSE06 relaxations in our DFT code, 37 runs (108 atoms): 104 to 3,535 s each on 16 vCPUs (AMD EPYC).", "a batch of HSE06 single points in our DFT code, 12 runs (108 atoms): 38 to 4,309 s each on 16 vCPUs (AMD EPYC)."]}